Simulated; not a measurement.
{"formula": "Nb2Ru5GaB2", "space_group": "P4/mbm", "property": "electric field gradients and quadrupole couplings", "method": {"name": "r²SCAN", "program": "dft", "known_error": "In our tests on 74 crystals, 83 quadrupole couplings of various elements lay typically 10% from the measured ones, and within 25% four times in five, though small ones can be far off."}, "notes": ["The gradients are for atoms at rest. Vzz is the tensor's principal value of largest size. A coupling is the size of eQVzz/h, for the isotope's tabulated quadrupole moment Q (Stone, IAEA, INDC(NDS)-0833, 2021). A site's number counts its element's sites in the structure's order."], "caution": "Some of these results are doubtful; see the notes after them.", "structure": {"cell": {"a": 9.249, "c": 2.984}, "sites": [["Nb", "4g", 0.1762, 0.6762, 0], ["Ru", "2c", 0, 0.5, 0.5], ["Ru", "8j", 0.0695, 0.2153, 0.5], ["Ga", "2a", 0, 0, 0], ["B", "4g", 0.375, 0.875, 0]], "relaxed_in": "r²SCAN", "starting_structure": "a calculated one from the Alexandria database"}, "values": {"sites": {"Nb": {"Vzz_1e21_V_per_m2": 4.07, "asymmetry": 0.07, "isotope": "93Nb", "quadrupole_coupling_size_MHz": 31.5, "highest_NQR_line_MHz": 5.25}, "Ru1": {"Vzz_1e21_V_per_m2": 4.57, "asymmetry": 0.89, "isotope": "101Ru", "quadrupole_coupling_size_MHz": 50.8, "highest_NQR_line_MHz": 13.7}, "Ru2": {"Vzz_1e21_V_per_m2": -2.18, "asymmetry": 0.51, "isotope": "101Ru", "quadrupole_coupling_size_MHz": 24.2, "highest_NQR_line_MHz": 6.94}, "Ga": {"Vzz_1e21_V_per_m2": 2.95, "asymmetry": 0.0, "Vzz_axis": "along c", "isotope": "69Ga", "quadrupole_coupling_size_MHz": 12.2, "highest_NQR_line_MHz": 6.11}, "B": {"Vzz_1e21_V_per_m2": 0.21, "asymmetry": 0.21, "isotope": "11B", "quadrupole_coupling_size_MHz": 0.208, "highest_NQR_line_MHz": 0.105}}}, "ground_state": {"method": "r²SCAN", "program": "dft", "energy_above_hull_meV_per_atom": 0, "magnetic_order": "none"}, "notes_on_the_results": {"notes": ["By Löwdin's projections, Ga's p orbital along the axis of Vzz holds 0.72 electrons, and the two across it 0.85 each on average. These counts move charge from anions to cations, so they compare only between sites with like neighbours, and to about 0.03 electron. In our tests an imbalance of under 0.2 electron followed the gradient poorly.", "At Nb, Ru1, Ru2 and B, a coarser mesh of k-points may change the gradient by up to a quarter, or by 0.04 × 10²¹ V/m² where it is small.", "Where the asymmetry is near 1, Vzz's sign and axis say little."]}, "run_times": {"this_property": ["r²SCAN single point with electric field gradients, 2 runs (20 atoms): 8 s (352 k-points) and 15 s (700 k-points) on 16 vCPUs (AMD EPYC).", "r²SCAN single point (20 atoms, 352 k-points): 11 s on 16 vCPUs (AMD EPYC).", "Together these used 9.1 vCPU-minutes."]}}